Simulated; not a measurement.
{"material": "amorphous SiO₂/largely crystalline HfO₂ with an oxide layer of 50% La and 50% Nb, at 10.9×10¹⁴ cations/cm²", "family": "thinner and thicker dipole layers between amorphous silica and largely crystalline hafnia", "design": {"dopant": "La", "codopant": "Nb", "share": 50, "cations": 12}, "added_cations_1e14_per_cm2": {"La": 5.44, "Nb": 5.44}, "method": "Learned potentials made this structure. NEP89 quenched the two films, and PET-MAD relaxed them, and then, with every mass set to 25 u, melted the middle of the stack at 5000 K, held it at 3200 K for 4.5 ps, cooled it to 1400 K in 9 ps and then to 100 K, and relaxed it. r²SCAN at 500 eV (PAW, Γ point, dipole correction) then relaxed it for up to 12 steps, towards 0.12 eV/Å. Atoms tagged 0 stayed where the potentials put them, and those tagged 2 moved as one body. The undoped stacks' and crystalline oxides' values were calculated beforehand in the DFT code, with the same PAW files. A threshold shift is the vacuum step of a blank, which is the same stack with a layer of HfO₂, less this stack's. The blank's layer has as many cations as this one. What HSE06 adds to the blank is taken from a blank with eight. No cell was tested for whether bonds still join the silica to the hafnia.", "check_against_measurements": "At this dose the method failed its check. With La, Al and Y, mean shifts from the blank were 0.37 V off, where predicting no shift gives 0.29, though the three came out in the measured order. From the stack with no layer, which wasn't the check's zero, they were 0.20 V off. The measured values were interpolated or scaled from other doses, and the other elements and quantities are unchecked at this one. Measured with La alone, in other stacks: −55 mV for each 10¹⁴/cm² (Suarez-Segovia et al., IEEE Electron Device Letters), and −0.35 V from a cap of unknown dose (Sato et al., VLSI Symposium 2008). No measured shift was compared for Nb.", "limits": "There is no silicon channel, gate metal or fixed charge, and the layer was put at the interface by hand. The potentials have no explicit long-range electrostatics. PET-MAD's energies favour large dipoles more than r²SCAN's do, so it probably exaggerates differences between layers. The slab's free faces can set its gap. The melt's height is fixed by an assumed volume for each oxide, which the added thickness mostly repeats.", "note": "This is one small glass. Its step scatters from glass to glass by 0.6 to 1.2 V, depending on the layer, so only the mean of many is a prediction. A state's shares are as the DFT code divides it among the atoms, and another division would give other shares.", "zero_of_the_shifts": "The blank only adds HfO₂ to HfO₂, which should shift nothing, yet its vacuum step lies 0.41 ± 0.05 V from that of the stack with no layer, for an unknown cause. So the zero of these shifts is unsure by about that much, and those from the blank were mostly more negative than the measured ones.", "threshold_shift_of_all_cells_V": {"mean": -0.447, "standard_error": 0.075, "cells": 128, "mean_from_the_stack_with_no_layer": -0.037}, "r2SCAN": {"vacuum_step_hafnia_less_silica_eV": -2.452, "slab_gap_eV": 2.245, "highest_filled_state_shares": {"O": 0.94, "Si": 0.04, "Hf": 0.0, "La": 0.02, "Nb": 0.0}, "lowest_empty_state_shares": {"O": 0.33, "Si": 0.0, "Hf": 0.06, "La": 0.0, "Nb": 0.61}, "threshold_shift_V": 0.561, "largest_force_left_eV_per_angstrom": 0.095, "dopants": {"La": {"effective_coordination_number": 5.63, "oxygen_bond_angstrom": 2.443, "share_of_its_oxygens_on_Si": 0.29, "share_of_its_oxygens_on_Hf": 0.39}, "Nb": {"effective_coordination_number": 4.88, "oxygen_bond_angstrom": 1.936, "share_of_its_oxygens_on_Si": 0.22, "share_of_its_oxygens_on_Hf": 0.37}}, "Si_O_Si_bridges": 41, "oxygens_on_one_Si": 14, "O_O_bonds": 0}, "structure_from_the_learned_potentials": {"cell_angstrom": [10.5, 10.5, 31.0], "elements": "O Si O O O O O O Si Si O O O Si O O O Si O O Si O O O Si Si O Si Si Si Si O O O O O O Si Si O Si O Si O O O O O Si Si O O O Si O O O Si O O Si O Si O O Si Si O O O O O Hf O O O Hf O O O O O O O O O Hf O Hf O O O O O O O Hf O O O O O Hf O Hf O O O Hf O Hf Hf Hf O O O Hf O Hf Hf O O O Hf Hf O Hf O Hf O O Hf O O O Hf O Hf Hf Hf O Hf O O O La Nb O O O O O La Nb La O O O O Nb O O O O O O O La O La O O Nb La O O Nb O Nb O", "tags": "110000110001111101010001101100011000100010010101110001001001010101101000212111222211222212122122111221111212222212121111211221222122111112122111111111111111111111111111111111111111", "positions_angstrom": [[8.823, 6.703, 11.933], [0.704, 1.267, 9.265], [7.84, 9.416, 5.642], [8.157, 5.403, 7.431], [1.144, 0.239, 5.888], [3.814, 4.537, 5.629], [6.328, 7.274, 12.534], [6.642, 0.909, 9.712], [5.002, 1.686, 6.164], [2.759, 5.348, 6.591], [5.724, 2.92, 5.418], [3.476, 1.736, 11.72], [4.213, 10.369, 9.89], [3.072, 0.33, 10.996], [6.878, 4.786, 11.64], [5.954, 9.722, 13.428], [7.448, 3.324, 8.939], [7.406, 6.078, 12.478], [1.737, 1.59, 8.01], [0.951, 5.124, 17.197], [8.158, 5.497, 5.803], [0.932, 2.723, 5.69], [3.029, 6.828, 6.01], [9.298, 4.901, 9.812], [9.352, 8.235, 11.616], [9.995, 9.21, 8.694], [9.575, 8.492, 10.065], [3.217, 3.109, 12.576], [6.322, 9.556, 6.208], [4.019, 7.942, 6.626], [8.679, 4.283, 8.481], [5.144, 5.711, 10.025], [1.76, 3.67, 12.414], [1.177, 5.092, 6.49], [6.14, 9.698, 7.825], [0.122, 8.522, 5.645], [3.17, 6.216, 18.283], [4.744, 5.787, 8.488], [5.435, 4.437, 5.872], [9.903, 0.354, 8.743], [4.194, 7.564, 18.351], [5.652, 0.36, 5.547], [0.051, 3.935, 6.268], [7.692, 5.46, 13.949], [9.838, 3.474, 7.663], [5.268, 3.11, 10.092], [8.956, 8.503, 7.681], [1.657, 0.335, 10.233], [2.616, 5.217, 17.054], [6.221, 2.324, 9.048], [4.578, 7.365, 8.062], [5.369, 8.294, 5.794], [9.338, 4.465, 5.314], [6.533, 8.863, 12.193], [8.583, 6.984, 5.403], [2.973, 9.179, 6.535], [0.153, 2.428, 10.185], [1.333, 9.26, 6.492], [5.412, 1.902, 7.709], [4.352, 4.236, 12.179], [9.041, 8.372, 6.059], [2.787, 9.831, 12.288], [1.845, 1.586, 6.391], [6.22, 9.013, 10.6], [5.596, 4.886, 7.435], [5.41, 4.433, 10.994], [5.77, 10.065, 9.424], [3.397, 1.702, 5.981], [0.212, 8.652, 12.297], [3.217, 5.222, 8.174], [0.969, 8.95, 8.049], [6.674, 5.241, 5.174], [6.575, 7.694, 25.4], [4.441, 4.428, 20.012], [0.031, 5.955, 25.773], [4.207, 5.992, 22.148], [2.932, 5.91, 20.532], [9.502, 2.507, 22.173], [2.473, 9.451, 25.82], [5.278, 9.443, 25.77], [2.791, 4.196, 23.996], [0.072, 4.207, 23.81], [6.725, 9.585, 21.843], [6.715, 2.382, 21.867], [2.473, 5.946, 25.814], [8.047, 0.697, 24.009], [6.573, 0.694, 25.396], [7.719, 9.448, 25.826], [0.48, 4.153, 21.711], [0.078, 0.698, 23.813], [6.095, 2.289, 17.565], [0.023, 2.458, 25.764], [2.797, 0.696, 24.005], [3.483, 8.993, 18.185], [5.328, 7.688, 23.811], [8.05, 7.701, 24.015], [8.245, 5.95, 20.562], [1.686, 4.453, 19.977], [9.623, 4.136, 20.155], [5.321, 4.193, 23.804], [2.467, 2.45, 25.815], [1.217, 7.758, 14.379], [5.419, 0.783, 21.648], [9.368, 9.286, 22.111], [2.902, 9.501, 20.318], [0.08, 7.712, 23.82], [4.242, 2.476, 22.117], [8.044, 4.202, 24.003], [3.911, 5.945, 24.287], [7.714, 2.448, 25.815], [9.162, 5.951, 24.299], [1.324, 4.2, 25.393], [9.95, 3.867, 18.077], [5.326, 0.69, 23.809], [1.501, 2.415, 21.616], [5.276, 5.939, 25.765], [5.643, 7.68, 21.742], [4.515, 7.473, 19.982], [0.448, 7.703, 21.724], [9.325, 7.861, 17.995], [5.272, 2.446, 25.762], [9.653, 7.757, 20.075], [8.59, 2.706, 13.704], [1.329, 7.701, 25.403], [1.324, 0.7, 25.398], [6.705, 5.924, 21.97], [3.913, 9.447, 24.292], [7.719, 5.944, 25.824], [9.157, 2.451, 24.29], [9.506, 5.974, 22.121], [0.029, 9.459, 25.784], [3.908, 2.447, 24.285], [4.192, 9.356, 22.047], [5.38, 7.261, 17.341], [5.913, 4.358, 15.796], [8.247, 2.428, 20.559], [8.491, 5.89, 18.487], [6.569, 4.195, 25.392], [0.459, 0.714, 21.669], [9.166, 9.451, 24.304], [2.798, 7.699, 24.008], [5.558, 4.153, 21.696], [9.392, 0.621, 20.405], [1.519, 5.92, 22.045], [1.92, 7.665, 20.252], [4.61, 9.364, 15.725], [4.686, 2.651, 15.728], [1.593, 0.408, 19.852], [3.982, 1.13, 16.421], [8.862, 0.892, 16.538], [1.49, 9.48, 21.953], [7.079, 4.222, 20.191], [2.842, 2.456, 19.496], [8.157, 9.511, 20.547], [0.824, 0.373, 16.748], [6.348, 2.159, 14.815], [8.137, 9.436, 18.499], [8.696, 3.975, 16.382], [4.232, 0.583, 20.078], [7.382, 0.888, 17.752], [8.176, 9.194, 12.294], [9.584, 7.009, 16.181], [6.995, 0.698, 19.887], [3.63, 2.815, 14.184], [0.017, 5.136, 14.134], [0.802, 2.477, 17.947], [2.467, 9.896, 15.138], [6.166, 4.827, 18.006], [0.057, 0.092, 14.298], [8.038, 0.429, 14.336], [2.628, 6.011, 15.671], [7.188, 7.732, 20.34], [1.393, 9.481, 13.598], [10.121, 3.933, 11.702], [6.554, 10.34, 16.399], [8.503, 2.471, 18.537], [7.643, 3.81, 14.88], [3.553, 3.878, 17.135], [0.608, 6.272, 15.326], [0.366, 8.945, 17.651]]}, "structure_after_r2SCAN": {"cell_angstrom": [10.5, 10.5, 31.0], "elements": "O Si O O O O O O Si Si O O O Si O O O Si O O Si O O O Si Si O Si Si Si Si O O O O O O Si Si O Si O Si O O O O O Si Si O O O Si O O O Si O O Si O Si O O Si Si O O O O O Hf O O O Hf O O O O O O O O O Hf O Hf O O O O O O O Hf O O O O O Hf O Hf O O O Hf O Hf Hf Hf O O O Hf O Hf Hf O O O Hf Hf O Hf O Hf O O Hf O O O Hf O Hf Hf Hf O Hf O O O La Nb O O O O O La Nb La O O O O Nb O O O O O O O La O La O O Nb La O O Nb O Nb O", "tags": "110000110001111101010001101100011000100010010101110001001001010101101000212111222211222212122122111221111212222212121111211221222122111112122111111111111111111111111111111111111111", "positions_angstrom": [[8.886, 6.611, 11.818], [0.718, 1.249, 9.247], [7.84, 9.416, 5.642], [8.157, 5.403, 7.431], [1.144, 0.239, 5.888], [3.814, 4.537, 5.629], [6.423, 7.204, 12.486], [6.647, 0.905, 9.726], [5.002, 1.686, 6.164], [2.759, 5.348, 6.591], [5.724, 2.92, 5.418], [3.692, 1.562, 11.648], [4.22, 10.316, 9.7], [3.155, 0.252, 10.853], [6.86, 4.713, 11.614], [6.101, 9.659, 13.356], [7.448, 3.324, 8.939], [7.488, 5.993, 12.384], [1.737, 1.59, 8.01], [1.449, 5.058, 16.979], [8.158, 5.497, 5.803], [0.932, 2.723, 5.69], [3.029, 6.828, 6.01], [9.297, 4.909, 9.803], [9.459, 8.122, 11.582], [9.995, 9.21, 8.694], [9.7, 8.45, 10.057], [3.366, 2.885, 12.55], [6.322, 9.556, 6.208], [4.019, 7.942, 6.626], [8.679, 4.283, 8.481], [5.125, 5.706, 10.033], [1.85, 3.258, 12.503], [1.177, 5.092, 6.49], [6.14, 9.698, 7.825], [0.122, 8.522, 5.645], [3.776, 6.033, 17.994], [4.744, 5.787, 8.488], [5.435, 4.437, 5.872], [9.903, 0.354, 8.743], [4.872, 7.314, 18.054], [5.652, 0.36, 5.547], [0.051, 3.935, 6.268], [7.918, 5.367, 13.816], [9.838, 3.474, 7.663], [5.243, 3.103, 10.038], [8.956, 8.503, 7.681], [1.678, 0.34, 10.23], [3.113, 5.053, 16.814], [6.229, 2.314, 9.035], [4.578, 7.365, 8.062], [5.369, 8.294, 5.794], [9.338, 4.465, 5.314], [6.623, 8.788, 12.114], [8.583, 6.984, 5.403], [2.973, 9.179, 6.535], [0.174, 2.43, 10.132], [1.333, 9.26, 6.492], [5.412, 1.902, 7.709], [4.328, 4.156, 12.137], [9.041, 8.372, 6.059], [2.971, 9.619, 12.035], [1.845, 1.586, 6.391], [6.236, 8.987, 10.558], [5.596, 4.886, 7.435], [5.39, 4.401, 10.963], [5.8, 10.055, 9.388], [3.397, 1.702, 5.981], [0.286, 8.45, 12.356], [3.217, 5.222, 8.174], [0.969, 8.95, 8.049], [6.674, 5.241, 5.174], [7.355, 7.48, 25.08], [5.172, 4.216, 19.691], [0.811, 5.741, 25.454], [4.963, 5.769, 21.841], [3.665, 5.686, 20.239], [10.258, 2.295, 21.855], [3.253, 9.238, 25.501], [6.058, 9.229, 25.45], [3.571, 3.982, 23.677], [0.852, 3.993, 23.49], [7.476, 9.374, 21.562], [7.453, 2.168, 21.581], [3.253, 5.732, 25.495], [8.827, 0.483, 23.689], [7.353, 0.481, 25.077], [8.499, 9.234, 25.506], [1.227, 3.936, 21.375], [0.858, 0.484, 23.493], [6.574, 2.118, 17.377], [0.803, 2.245, 25.444], [3.577, 0.482, 23.686], [4.178, 8.757, 17.928], [6.108, 7.474, 23.492], [8.83, 7.487, 23.696], [8.98, 5.754, 20.282], [2.426, 4.241, 19.687], [10.331, 3.929, 19.838], [6.101, 3.979, 23.484], [3.247, 2.237, 25.496], [1.923, 7.489, 13.988], [6.14, 0.571, 21.325], [10.13, 9.1, 21.795], [3.602, 9.324, 19.988], [0.86, 7.498, 23.501], [4.993, 2.269, 21.811], [8.824, 3.988, 23.684], [4.691, 5.732, 23.967], [8.494, 2.234, 25.495], [9.942, 5.737, 23.98], [2.104, 3.986, 25.073], [10.427, 3.739, 17.74], [6.106, 0.476, 23.489], [2.239, 2.192, 21.284], [6.056, 5.725, 25.446], [6.381, 7.471, 21.413], [5.269, 7.18, 19.653], [1.205, 7.495, 21.41], [10.024, 7.696, 17.714], [6.052, 2.232, 25.442], [10.378, 7.557, 19.79], [8.882, 2.611, 13.436], [2.109, 7.487, 25.084], [2.104, 0.486, 25.078], [7.458, 5.738, 21.68], [4.693, 9.233, 23.972], [8.499, 5.73, 25.504], [9.937, 2.238, 23.97], [10.266, 5.765, 21.811], [0.809, 9.245, 25.464], [4.688, 2.233, 23.966], [4.943, 9.137, 21.714], [6.014, 7.0, 17.01], [6.224, 4.167, 15.591], [8.956, 2.226, 20.271], [9.202, 5.683, 18.2], [7.349, 3.982, 25.072], [1.177, 0.511, 21.328], [9.946, 9.238, 23.984], [3.578, 7.485, 23.688], [6.288, 3.945, 21.382], [10.093, 0.428, 20.07], [2.269, 5.703, 21.754], [2.673, 7.457, 19.976], [4.996, 9.202, 15.505], [5.056, 2.449, 15.583], [2.271, 0.201, 19.492], [4.323, 0.984, 16.407], [9.285, 0.798, 16.249], [2.231, 9.297, 21.63], [7.804, 4.033, 19.935], [3.521, 2.24, 19.084], [8.88, 9.311, 20.253], [1.305, 0.289, 16.496], [6.7, 1.983, 14.624], [8.844, 9.267, 18.212], [8.976, 3.869, 16.153], [4.926, 0.387, 19.768], [7.872, 0.718, 17.505], [8.268, 9.095, 12.197], [10.169, 6.965, 15.842], [7.661, 0.477, 19.63], [3.933, 2.55, 14.1], [0.389, 5.012, 13.946], [1.319, 2.381, 17.62], [2.849, 9.77, 14.899], [6.84, 4.625, 17.748], [0.394, -0.123, 14.195], [8.438, 0.314, 14.099], [3.159, 5.758, 15.389], [7.91, 7.535, 20.017], [1.717, 9.267, 13.419], [10.334, 3.965, 11.622], [6.992, 10.154, 16.224], [9.041, 2.311, 18.252], [7.929, 3.667, 14.646], [3.956, 3.665, 16.934], [1.155, 6.133, 15.038], [1.06, 8.751, 17.373]]}, "run_times": ["melt and quench of 2 cells with the learned potential PET-MAD, 64 runs (180 atoms): 2,250 to 5,180 s each on 4 vCPUs (AMD EPYC, Intel Xeon).", "r²SCAN relaxation, 128 runs (180 atoms): 137 to 967 s each on 16 vCPUs (AMD EPYC, Intel Xeon).", "HSE06 single point, 4 runs (180 atoms): 591 to 1,078 s each on 16 vCPUs (AMD EPYC, Intel Xeon)."]}